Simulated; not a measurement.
{"formula": "TlSrLaBr6", "space_group": "P-31c", "property": "Bader charges", "method": {"name": "r²SCAN+rVV10, with Bader's analysis of the density", "program": "our DFT code", "known_error": "In our tests on over 100 crystals, our DFT code's and VASP's mean charges of an element differed by 0.01 e in the median, and by about 0.3 e at most, in perchlorates, where our DFT code's match a calculation with all the electrons."}, "notes": ["A Bader charge is not an oxidation state: in a salt it's usually smaller, and in an alloy it also counts how the atoms share the space.", "Our own script averages the atoms' charges, and gives any maximum of the density on a bond between two like atoms of a non-metal or metalloid to those atoms.", "The values leave out spin–orbit coupling.", "The remaining notes are on the crystal's structure and ground state.", "Without spin–orbit coupling, the gap in r²SCAN+rVV10 of a halide of Tl or Pb is typically about 10% too narrow.", "With spin–orbit coupling a gap in r²SCAN+rVV10 is usually too narrow, so it needn't be nearer the real one than the gap without."], "values": {"mean_charges_e": {"Tl": 0.73, "Sr": 1.59, "La": 2.02, "Br": -0.72}, "mean_basin_volumes_Å3": {"Tl": 33.7, "Sr": 19.6, "La": 21.8, "Br": 44.2}}, "structure": {"cell": {"a": 7.787, "c": 13.344}, "sites": [["Tl", "2b", 0, 0, 0], ["Sr", "2c", "1/3", "2/3", 0.25], ["La", "2d", "2/3", "1/3", 0.25], ["Br", "12i", 0.0089, 0.3677, 0.6257]], "relaxed_in": "r²SCAN+rVV10", "starting_structure": "a calculated one from the Alexandria database"}, "ground_state": {"method": "r²SCAN+rVV10", "program": "our DFT code", "energy_above_hull_meV_per_atom": 88, "magnetic_order": "none"}, "notes_on_the_results": {"notes": ["The basins leave out 3% of the cell, where the density is under 0.001 electrons per bohr³."]}, "run_times": {"this_property": ["Our DFT code, r²SCAN+rVV10 single point with Bader charges (18 atoms, 75 k-points): 24 s on 16 vCPUs (Intel Xeon)."]}}